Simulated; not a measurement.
{"formula": "Ti2NbAuN", "space_group": "P4/mmm", "property": "Mössbauer parameters", "of": {"nucleus": "197Au"}, "method": {"name": "r²SCAN", "program": "dft", "known_error": "Those of linear gold(I) were 11 to 38% too small, and those of square-planar gold(III) up to 1.9 mm/s off, most of all where the measured one is near zero. These runs use the DFT code's usual PAW data, as the ground state did."}, "notes": ["The hyperfine field rests on the calculated magnetic order, leaves out its orbital and dipolar parts, which can be as large, and isn't given as a value. It has hardly been tested at this nucleus, and may be several times off.", "Spin–orbit coupling is left out, which can move the gradients at and beside Au. In our tests it moved some heavy elements' by next to nothing, and Bi's in Bi₂Se₃ by over half.", "The gradients are those of the magnetic state, whose order, uneven filling of the orbitals or slight distortion can give a site a gradient or an asymmetry that the structure's symmetry forbids.", "The line was fitted to shifts from −1.47 to +2.45 mm/s, so one outside that range may be further off.", "The remaining notes are on the crystal's structure and ground state.", "r²SCAN can give a metal moments that are too large, or that the real one lacks, and can choose the wrong order."], "caution": "The crystal's structure or ground state is in some doubt; see the notes after the results.", "values": {"sites": {"Au": {"isomer_shift_mm_per_s": null, "quadrupole_splitting_mm_per_s": 0.81, "Vzz_1e21_V_per_m2": 7.63, "asymmetry": 0, "Vzz_axis": "along c", "contact_hyperfine_field_T": null}}}, "structure": {"cell": {"a": 4.123, "c": 4.248}, "sites": [["Ti", "2e", 0, 0.5, 0.5], ["Nb", "1a", 0, 0, 0], ["Au", "1c", 0.5, 0.5, 0], ["N", "1b", 0, 0, 0.5]], "relaxed_in": "r²SCAN", "starting_structure": "a calculated one from the Alexandria database"}, "ground_state": {"method": "r²SCAN", "program": "dft", "energy_above_hull_meV_per_atom": 62, "magnetic_order": "ferrimagnetic", "kind_of_order_is_decided_in_this_method": false}, "notes_on_the_results": {"notes": ["The parameters are for atoms at rest. Velocities are for the γ ray of 77.3 keV. The splitting has the sign of eQVzz, for the ground level's tabulated quadrupole moment Q of +547 mb (Stone, IAEA, INDC(NDS)-0833, 2021).", "At Au the isomer shift comes out as +4.42 mm/s.", "At Au the calculation gives a contact hyperfine field of −11.0 T, counted as positive along the crystal's net spin moment.", "By Löwdin's projections in the DFT code, Au's d orbitals hold 9.51 electrons, and dxy + dx²−y² − (dxz + dyz)/2 − dz² is −0.01, with z along the axis of Vzz. These counts move charge from anions to cations, so they compare only between sites with like neighbours, and to about 0.03 electron. A positive imbalance makes Vzz more positive, but uneven p orbitals, which aren't counted, often outweigh it.", "The isomer shift is against a source in Pt, from the density at the nucleus by a straight line that is fitted to the measured shifts of 12 sites. It misses those by nearly a fifth of their range, so the shift isn't given as a value.", "The remaining notes are on the crystal's structure and ground state.", "The magnetic order is undecided, since the lowest states are too close to rank with confidence."]}, "run_times": {"this_property": ["r²SCAN single point with electric field gradients (10 atoms, 2,700 k-points, spin-polarised): 1.7 min on 16 vCPUs (Intel Xeon).", "r²SCAN single point with electric field gradients on a coarser k-mesh as a check (10 atoms, 1,210 k-points, spin-polarised): 1.7 min on 4 vCPUs (Intel Xeon).", "r²SCAN single point (10 atoms, 576 k-points, spin-polarised): 72 s on 4 vCPUs (AMD EPYC).", "Together these used 38 vCPU-minutes."]}}